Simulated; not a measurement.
{"formula": "Cu2HgSnTe3S", "space_group": "Cm", "property": "shifts of the vibrations at Γ with pressure", "method": {"name": "harmonic modes at Γ, from force constants by displacements in r²SCAN+rVV10, in cells with 2% less and more volume, with the shape and atoms relaxed", "program": "The DFT code, with our own scripts for the modes and their slopes", "known_error": "In our only test on a metal, Sb, the slope was nearly twice the measured one, while in 14 insulators without moments, half of 62 measured slopes, all under 10 cm⁻¹ per GPa, were met within 0.4."}, "notes": ["A Grüneisen parameter is −d ln ν/d ln V, and a slope is that times the frequency over the bulk modulus, both at zero pressure and 0 K.", "Under 50 cm⁻¹ neither a Grüneisen parameter nor a slope counts as a value, since a small error in the forces can change them much.", "In our tests, two codes' Grüneisen parameters differed by up to 0.15 for lines above 170 cm⁻¹, and mostly by up to 0.4 for those from 90 to 150, and none under 90 was compared. For a line near 90 cm⁻¹ that pressure softens fast, they were −5.9 and −4.4.", "In our tests on 20 non-magnetic metals in r²SCAN, 1.5 times the k-points along each axis changed the highest line's Grüneisen parameter by 3% or less in 18, and by 10 and 14% in the other two.", "The cell's angles change too, so the axes' changes needn't add up to the volume's.", "The k-points can move a metal's low modes far: in our tests a denser mesh raised one by half in one metal, and made a large imaginary one real in another.", "The values leave out spin–orbit coupling.", "The remaining notes are on the crystal's structure and ground state.", "r²SCAN+rVV10 puts Cu's and Ag's filled d levels too high, so such a compound's gap is typically 0.6 to 1.1 eV too narrow, and can close."], "caution": "Some of these results are doubtful; see the notes after them.", "values": {"highest_mode_slope_cm-1_per_GPa": 8.0, "highest_mode_gruneisen_parameter": 1.5, "least_gruneisen_parameter_of_modes_from_50_cm-1": -0.6, "modes": [{"frequency_cm-1": 34, "symmetry": "A′", "allowed_in": "Raman and infrared", "gruneisen_parameter": null, "slope_cm-1_per_GPa": null, "kinetic_energy_and_motion": "Hg 51%, Te 30%, Cu 17%"}, {"frequency_cm-1": 37, "symmetry": "A″", "allowed_in": "Raman and infrared", "gruneisen_parameter": null, "slope_cm-1_per_GPa": null, "kinetic_energy_and_motion": "Hg 42%, Te 29%, Cu 26%"}, {"frequency_cm-1": 49, "symmetry": "A′", "allowed_in": "Raman and infrared", "gruneisen_parameter": null, "slope_cm-1_per_GPa": null, "kinetic_energy_and_motion": "Hg 51%, Te 24%, Sn 22%"}, {"frequency_cm-1": 62, "symmetry": "A″", "allowed_in": "Raman and infrared", "gruneisen_parameter": -0.5, "slope_cm-1_per_GPa": -0.6, "kinetic_energy_and_motion": "Cu 41%, Te 38%, Sn 16%"}, {"frequency_cm-1": 67, "symmetry": "A″", "allowed_in": "Raman and infrared", "gruneisen_parameter": -0.6, "slope_cm-1_per_GPa": -0.7, "kinetic_energy_and_motion": "Cu 45%, Te 35%"}, {"frequency_cm-1": 68, "symmetry": "A′", "allowed_in": "Raman and infrared", "gruneisen_parameter": -0.5, "slope_cm-1_per_GPa": -0.6, "kinetic_energy_and_motion": "Sn 40%, Te 28%, Cu 16%"}, {"frequency_cm-1": 115, "symmetry": "A′", "allowed_in": "Raman and infrared", "gruneisen_parameter": 2.1, "slope_cm-1_per_GPa": 4.4, "kinetic_energy_and_motion": "Cu 60%, Te 24%"}, {"frequency_cm-1": 116, "symmetry": "A″", "allowed_in": "Raman and infrared", "gruneisen_parameter": 1.5, "slope_cm-1_per_GPa": 3.0, "kinetic_energy_and_motion": "Te 44%, Cu 29%, Hg 26%"}, {"frequency_cm-1": 125, "symmetry": "A′", "allowed_in": "Raman and infrared", "gruneisen_parameter": 1.8, "slope_cm-1_per_GPa": 4.0, "kinetic_energy_and_motion": "Te 52%, Cu 40%"}, {"frequency_cm-1": 140, "symmetry": "A″", "allowed_in": "Raman and infrared", "gruneisen_parameter": 3.1, "slope_cm-1_per_GPa": 7.7, "kinetic_energy_and_motion": "Te 58%, Cu 39%"}, {"frequency_cm-1": 141, "symmetry": "A′", "allowed_in": "Raman and infrared", "gruneisen_parameter": 1.7, "slope_cm-1_per_GPa": 4.3, "kinetic_energy_and_motion": "Te 74%, Hg 18%"}, {"frequency_cm-1": 150, "symmetry": "A′", "allowed_in": "Raman and infrared", "gruneisen_parameter": 2.1, "slope_cm-1_per_GPa": 5.6, "kinetic_energy_and_motion": "Cu 57%, Te 37%"}, {"frequency_cm-1": 151, "symmetry": "A′", "allowed_in": "Raman and infrared", "gruneisen_parameter": 1.4, "slope_cm-1_per_GPa": 3.8, "kinetic_energy_and_motion": "Te 59%, Sn 29%"}, {"frequency_cm-1": 151, "symmetry": "A″", "allowed_in": "Raman and infrared", "gruneisen_parameter": 2.2, "slope_cm-1_per_GPa": 5.9, "kinetic_energy_and_motion": "Te 69%, Cu 27%"}, {"frequency_cm-1": 154, "symmetry": "A″", "allowed_in": "Raman and infrared", "gruneisen_parameter": 2.3, "slope_cm-1_per_GPa": 6.3, "kinetic_energy_and_motion": "Cu 60%, Te 34%"}, {"frequency_cm-1": 168, "symmetry": "A′", "allowed_in": "Raman and infrared", "gruneisen_parameter": 2.5, "slope_cm-1_per_GPa": 7.5, "kinetic_energy_and_motion": "Cu 61%, Te 39%"}, {"frequency_cm-1": 181, "symmetry": "A″", "allowed_in": "Raman and infrared", "gruneisen_parameter": 1.53, "slope_cm-1_per_GPa": 4.9, "kinetic_energy_and_motion": "Sn 50%, Te 48%"}, {"frequency_cm-1": 187, "symmetry": "A′", "allowed_in": "Raman and infrared", "gruneisen_parameter": 1.31, "slope_cm-1_per_GPa": 4.4, "kinetic_energy_and_motion": "Sn 56%, Te 41%"}, {"frequency_cm-1": 242, "symmetry": "A′", "allowed_in": "Raman and infrared", "gruneisen_parameter": 2.09, "slope_cm-1_per_GPa": 9.0, "kinetic_energy_and_motion": "S 87%"}, {"frequency_cm-1": 273, "symmetry": "A″", "allowed_in": "Raman and infrared", "gruneisen_parameter": 2.14, "slope_cm-1_per_GPa": 10.4, "kinetic_energy_and_motion": "S 83%, Cu 17%; stretches Cu–S"}, {"frequency_cm-1": 296, "symmetry": "A′", "allowed_in": "Raman and infrared", "gruneisen_parameter": 1.5, "slope_cm-1_per_GPa": 8.0, "kinetic_energy_and_motion": "S 84%"}], "bulk_modulus_GPa": 56, "percent_change_of_axes_for_1_percent_of_volume": {"a": 0.36, "b": 0.33, "c": 0.32}}, "structure": {"cell": {"a": 8.547, "b": 8.579, "c": 7.306, "beta": 125.2}, "sites": [["Cu", "4b", 0, 0.2237, 0], ["Hg", "2a", 0.4779, 0, 0.4662], ["Sn", "2a", 0.0054, 0, 0.4664], ["Te", "2a", 0.6053, 0, 0.1852], ["Te", "4b", 0.1349, 0.2475, 0.765], ["S", "2a", 0.1013, 0, 0.203]], "relaxed_in": "r²SCAN+rVV10", "starting_structure": "a calculated one from the Open Quantum Materials Database"}, "ground_state": {"method": "r²SCAN+rVV10", "program": "dft", "energy_above_hull_meV_per_atom": 35, "magnetic_order": "none"}, "notes_on_the_results": {"notes": ["If it's really a metal, free electrons largely hide the infrared lines.", "A separate calculation of its harmonic spectrum, by frozen waves, found no imaginary mode at its own wavevectors."]}, "run_times": {"this_property": ["r²SCAN+rVV10 relaxation in a fixed cell, 7 runs (8 atoms, 448 k-points): from 27 s (1 step) to 70 s (5 steps) on 16 vCPUs (Intel Xeon), summing to 6.1 min.", "r²SCAN+rVV10 finite-difference Γ-point phonons with their ground state, 3 runs (8 atoms, 448 k-points): 20 to 25 min each on 16 vCPUs (Intel Xeon), summing to 68 min.", "Together these used 20 vCPU-hours."]}}